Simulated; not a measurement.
{"formula": "Li2TaNbO6", "space_group": "R3", "property": "relaxed structure and formation energy", "method": {"name": "r²SCAN", "program": "dft", "known_error": "On oxides and halides in our tests, it missed measured formation enthalpies by 0.07 eV per atom and volumes by 1% on average. Its competing phases and elements may have used one too. Put on one zero, their energies agreed within 0.13 meV per atom in nine of ten, but about one magnetic run in fifty ended in another state."}, "notes": ["A learned potential took the relaxation's first steps, and DFT finished it. No distortion of lower symmetry was looked for, except any that an order of spins or orbitals brings, so the crystal may be unstable against one.", "The values with spin–orbit coupling rest on a further run, with no atom moved. All the others leave it out.", "The hull is built from a list of measured and predicted phases of these elements, in the same method. Most of those were relaxed by a learned potential and then loosely by DFT, which in a few left the potential's cell as it was.", "In our tests the cohesive energies of 22 transition metals missed by 0.4 eV per atom on average, and a compound carries its elements' errors in proportion.", "A label such as Li1 counts that element's sites, in the structure's order.", "The formation energy is relative to bcc Li, bcc Ta, bcc Nb and O₂ molecules.", "Our list of phases has no other structure of this formula, so none was compared.", "In a wide-gap oxide of Ti, V, Nb, Ta, Mo or W, the gap in r²SCAN is typically 0 to 15% below the measured edge of absorption, by our tests."], "values": {"formation_energy_eV_per_atom": -2.869, "energy_above_hull_meV_per_atom": 2, "cohesive_energy_eV_per_atom": 6.33, "band_gap_eV": 4.07, "gap_is_direct": false, "least_direct_gap_eV": 4.12, "density_g_per_cm3": 6.05, "volume_Å3_per_atom": 10.54, "magnetic_order": "none", "formation_energy_with_spin_orbit_eV_per_atom": -2.868, "band_gap_with_spin_orbit_eV": 4.0, "least_direct_gap_with_spin_orbit_eV": 4.07, "dimensions_of_bonding": 3, "is_polar": true, "nearest_neighbours_Å": {"Nb–O": 1.89, "Ta–O": 1.9, "Li–O": 2.03}, "neighbours": {"Li1": "6 O (3 at 2.05 and 3 at 2.24 Å) [LiO₆ octahedron, angles 75 to 109°]", "Li2": "6 O (3 at 2.03 and 3 at 2.27 Å) [LiO₆ octahedron, uneven bonds, angles 74 to 110°]", "Ta": "6 O (3 at 1.90 and 3 at 2.10 Å) [TaO₆ octahedron, uneven bonds, angles 81 to 99°]", "Nb": "6 O (3 at 1.89 and 3 at 2.11 Å) [NbO₆ octahedron, uneven bonds, angles 81 to 99°]", "O1": "1 Ta at 1.90 Å, 2 Li at 2.03 and 2.24 Å and 1 Nb at 2.11 Å", "O2": "1 Nb at 1.89 Å, 2 Li at 2.05 and 2.27 Å and 1 Ta at 2.10 Å"}, "shortest_distances_of_other_pairs_Å": {"Li–Nb": 2.99, "Li–Ta": 3.03, "Li–Li": 3.73, "Ta–Nb": 3.75}, "lowest_mixture_of_other_formulas": [{"formula": "LiNbO3", "space_group": "R3c", "share_of_atoms": 0.5, "formation_energy_eV_per_atom": -2.797, "structure_is_from": "the Materials Project"}, {"formula": "LiTaO3", "space_group": "R3c", "share_of_atoms": 0.5, "formation_energy_eV_per_atom": -2.946, "structure_is_from": "the Materials Project"}], "energy_above_that_mixture_meV_per_atom": 2}, "structure": {"cell": {"a": 5.136, "c": 13.84}, "sites": [["Li", "3a", 0, 0, 0], ["Li", "3a", 0, 0, 0.4965], ["Ta", "3a", 0, 0, 0.7152], ["Nb", "3a", 0, 0, 0.2159], ["O", "9b", 0.0456, 0.3437, 0.7814], ["O", "9b", 0.0466, 0.7029, 0.2817]], "relaxed_in": "r²SCAN", "before_relaxation": {"source": "an ordered model of a disordered alloy, made by putting other elements into a structure from the Materials Project or the Crystallography Open Database and relaxing it with the learned potential PET-OMat", "space_group": "R3", "cell": {"a": 5.194, "c": 14.038}, "sites": [["Li", "3a", 0, 0, 0], ["Li", "3a", 0, 0, 0.496], ["Ta", "3a", 0, 0, 0.7162], ["Nb", "3a", 0, 0, 0.2171], ["O", "9b", 0.0449, 0.3419, 0.7825], ["O", "9b", 0.0473, 0.7028, 0.2835]]}}, "notes_on_the_results": {"notes": ["Through its 6 O, Li1 shares a face with 1 Nb, edges with 3 Ta, and corners with 6 Li (Li–O–Li 121 to 122°) and 3 Nb. Through its 6 O, Li2 shares a face with 1 Ta, edges with 3 Nb, and corners with 6 Li (Li–O–Li 121 to 122°) and 3 Ta. Through its 6 O, Ta shares a face with 1 Li, edges with 3 Li, and corners with 3 Li and 6 Nb. Through its 6 O, Nb shares a face with 1 Li, edges with 3 Li, and corners with 3 Li and 6 Ta.", "No moments survive from a start with parallel spins.", "The band gap is indirect, from a point near k = (0, 0, 0.5) to a point near k = (0.12, −0.08, 0.19). At their nearest, the two edges' k-points lie 0.21 Å⁻¹ apart. The least direct gap lies at Γ. Here k is in the reciprocal axes of the conventional cell."]}, "run_times": {"relaxation_and_ground_state": ["The learned potential PET-MAD, first guess at the structure, which DFT may not use (10 atoms): 11 s on 4 vCPUs (Intel Xeon).", "r²SCAN single point, 3 runs (10 atoms): from 6 s (98 k-points, spin-polarised) to 7 s (432 k-points) on 4 vCPUs, summing to 19 s.", "r²SCAN relaxation (10 atoms, 98 k-points, 7 steps): 6 s on 4 vCPUs (AMD EPYC).", "r²SCAN single point with band energies, 3 runs (10 atoms, 98 k-points): from 7 s (bands at 15 k-points) to 11 s (bands at 91 k-points) on 4 vCPUs (AMD EPYC), summing to 26 s.", "r²SCAN+SOC single point with band energies (10 atoms, 4×4×4 k-mesh, bands at 10 k-points): 10 s on 4 vCPUs (AMD EPYC).", "Together these used 4.8 vCPU-minutes."]}}